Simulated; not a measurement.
{"formula": "CoOs(NH3)6(SCN)6", "space_group": "P-1", "property": "Bader charges", "method": {"name": "r²SCAN+rVV10, with Bader's analysis of the density", "program": "our DFT code", "known_error": "In our tests on over 100 crystals, our DFT code's and VASP's mean charges of an element differed by 0.01 e in the median, and by about 0.3 e at most, in perchlorates, where our DFT code's match a calculation with all the electrons."}, "notes": ["Sites are numbered by element in the order of the structure's list, and are given only where an element's atoms differ by 0.05 e or more.", "A Bader charge is not an oxidation state: in a salt it's usually smaller, and in an alloy it also counts how the atoms share the space.", "Our own script averages the atoms' charges, and gives any maximum of the density on a bond between two like atoms of a non-metal or metalloid to those atoms.", "The values leave out spin–orbit coupling.", "The remaining notes are on the crystal's structure and ground state.", "Without a U, the gap in r²SCAN+rVV10 of a compound with moments on an open d shell can be several times too narrow.", "The magnetic orders were compared without spin–orbit coupling, which is strong on Os, and can change which is lowest.", "r²SCAN+rVV10 can choose the wrong magnetic order, or give one to a crystal that really has none."], "caution": "The crystal's structure or ground state is in some doubt; see the notes after the results.", "values": {"mean_charges_e": {"Co": 1.31, "Os": 0.87, "C": 0.6, "N": -1.24, "H": 0.44, "S": 0.19}, "charges_of_unlike_sites_e": {"N1": -1.12, "N2": -1.12, "N3": -1.36, "N4": -1.34, "N5": -1.12, "N6": -1.36}, "mean_basin_volumes_Å3": {"Co": 7.8, "Os": 15.6, "C": 11.1, "N": 17.1, "H": 3.3, "S": 24.3}}, "structure": {"cell": {"a": 7.988, "b": 8.06, "c": 8.099, "alpha": 100.25, "beta": 96.59, "gamma": 98.47}, "sites": [["Co", "1a", 0, 0, 0], ["Os", "1h", 0.5, 0.5, 0.5], ["C", "2i", 0.1627, 0.6843, 0.4017], ["C", "2i", 0.3164, 0.5824, 0.8439], ["C", "2i", 0.4126, 0.1591, 0.6799], ["N", "2i", 0.0348, 0.911, 0.7671], ["N", "2i", 0.0869, 0.2293, 0.9661], ["N", "2i", 0.1259, 0.8154, 0.3818], ["N", "2i", 0.1809, 0.5893, 0.8831], ["N", "2i", 0.2312, 0.9658, 0.0776], ["N", "2i", 0.4097, 0.1213, 0.8126], ["H", "2i", 0.001, 0.7814, 0.7293], ["H", "2i", 0.0318, 0.0345, 0.3182], ["H", "2i", 0.0412, 0.3231, 0.0414], ["H", "2i", 0.0457, 0.24, 0.8448], ["H", "2i", 0.1604, 0.9406, 0.7527], ["H", "2i", 0.2169, 0.2601, 0.9835], ["H", "2i", 0.2415, 0.8399, 0.0437], ["H", "2i", 0.2665, 0.9973, 0.2057], ["H", "2i", 0.3219, 0.0319, 0.0232], ["S", "2i", 0.2, 0.4959, 0.4369], ["S", "2i", 0.4079, 0.2014, 0.4868], ["S", "2i", 0.487, 0.4213, 0.2031]], "relaxed_in": "r²SCAN+rVV10", "starting_structure": "a measured one from the Crystallography Open Database"}, "ground_state": {"method": "r²SCAN+rVV10", "program": "our DFT code", "energy_above_hull_meV_per_atom": 148, "magnetic_order": "ferromagnetic", "kind_of_order_is_decided_in_this_method": false}, "notes_on_the_results": {"notes": ["The remaining notes are on the crystal's structure and ground state.", "The crystal's relaxation began in space group R-3 with 44 atoms in the primitive cell, and didn't keep that symmetry.", "The magnetic order is undecided, since the lowest states are too close to rank with confidence. The spins lie 8.0 Å or more apart and hardly couple, so they would be paramagnetic at all but the lowest temperatures."]}, "run_times": {"this_property": ["Our DFT code, r²SCAN+rVV10 single point with Bader charges (44 atoms, 96 k-points, spin-polarised): 1.9 min on 16 vCPUs (AMD EPYC)."]}}